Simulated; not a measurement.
{"formula": "La6Sb2Te3Se", "space_group": "C2/m", "property": "orbital make-up of the electronic states", "method": {"name": "r²SCAN+rVV10, with Löwdin's projections of the states", "program": "our DFT code", "known_error": "In our tests on 61 crystals, our DFT code and VASP agreed within 0.05 eV on a centre and 1 point on a share nine times in ten, but another choice of orbitals often changes a share by 10 to 60% of itself, and typically moves a centre by 0.1 eV, or by 0.3 for an early metal's d and 0.7 for a metal's p."}, "notes": ["Our DFT code projects the states on free atoms' orbitals, made orthogonal by Löwdin's method, and our own script averages over energy, so counts and shares are approximate.", "A shell's centre is the mean energy of the middle 80% of its filled states, over all its element's atoms, and its marks are the means around their 10% and 90% points. Its count includes its share of the bonds, so a formally empty shell has one too.", "Energies are from the Fermi level, and states are counted down to −12 eV, or −17 for La 5d, Sb 5s, Sb 5p, Te 5s, Te 5p and Se 4p. A shell may have gaps between its marks, so its centre is a mean and needn't be a level. Weight in a distant band can pull a mark far out, and the centre too.", "Densities of states are of both spins, and are converged to about 5%, except beside narrow peaks and in dips. Those at the Fermi level are averaged over about 0.1 eV, so beside a steep edge they take in its tail.", "The rest of the states lies in shells that aren't named, such as most elements' outer s, or in no orbital, as between the atoms. Most metals' empty p shells aren't projected on, so their neighbours' counts and shares take in part of that weight.", "The d shell of La is wide enough to take in part of the neighbours' states, so its weight in the filled states and at the Fermi level can be too high.", "The f shell of La is empty in the free atom, so its count is mixed in from other states, and its weight in the filled states and at the Fermi level depends much on the projection.", "These states are calculated without spin–orbit coupling, which would split Sb 5p, Se 4p and Te 5p."], "values": {"filled_shells": {"La 5d": {"electrons_per_atom": 2.1, "centre_eV": -2.96, "lower_mark_eV": null, "upper_mark_eV": -0.4}, "La 4f": {"electrons_per_atom": 0.2, "centre_eV": -2.06, "lower_mark_eV": -4.2, "upper_mark_eV": -0.2}, "Sb 5s": {"electrons_per_atom": 1.5, "centre_eV": -9.36, "lower_mark_eV": -9.5, "upper_mark_eV": -9.1}, "Sb 5p": {"electrons_per_atom": 3.7, "centre_eV": -2.51, "lower_mark_eV": -3.5, "upper_mark_eV": -2.1}, "Te 5s": {"electrons_per_atom": 1.6, "centre_eV": -12.12, "lower_mark_eV": -12.2, "upper_mark_eV": -12.0}, "Te 5p": {"electrons_per_atom": 4.4, "centre_eV": -3.87, "lower_mark_eV": -4.7, "upper_mark_eV": -2.9}, "Se 4p": {"electrons_per_atom": 4.5, "centre_eV": -4.44, "lower_mark_eV": -5.0, "upper_mark_eV": -3.7}}, "states_at_the_fermi_level_per_eV_per_atom": 0.46, "mean_states_per_eV_per_atom_in_ranges_from_the_fermi_level": {"−1.5 to 0 eV": 0.22, "−0.3 to 0 eV": 0.4, "0 to 0.3 eV": 0.59, "0 to 1.5 eV": 2.15}, "shares_at_the_fermi_level_percent": {"La 5d": 73, "La 4f": 15, "Te 5p": 3, "Sb 5p": 3, "Se 4p": 1, "the rest": 5}, "states_at_the_fermi_level_per_eV_per_atom_of_its_element": {"La 5d": 0.66, "La 4f": 0.14, "Sb 5s": 0.003, "Sb 5p": 0.07, "Te 5s": 0.003, "Te 5p": 0.063, "Se 4p": 0.043}}, "structure": {"cell": {"a": 19.848, "b": 4.535, "c": 9.107, "beta": 103.76}, "sites": [["La", "4i", 0.1592, 0, 0.5837], ["La", "4i", 0.1684, 0, 0.079], ["La", "4i", 0.4997, 0, 0.2676], ["Sb", "4i", 0.3346, 0, 0.1682], ["Te", "2a", 0, 0, 0], ["Te", "4i", 0.3309, 0, 0.6653], ["Se", "2c", 0, 0, 0.5]], "relaxed_in": "r²SCAN+rVV10", "starting_structure": "a calculated one from the Alexandria database"}, "ground_state": {"method": "r²SCAN+rVV10", "program": "our DFT code", "energy_above_hull_meV_per_atom": 12, "magnetic_order": "none"}, "notes_on_the_results": {"notes": ["Part of La 5d lies far down, among the s bands, which pull its lower mark down to −8.0 eV, so that isn't given as a value.", "Within 1.5 eV of the Fermi level the density of states, per eV and atom and averaged over about 0.1 eV, is highest (9.42) at the upper end of that range. Within 1.5 eV of the Fermi level it is lowest (0.003) at −1.45 eV."]}, "run_times": {"this_property": ["Our DFT code, r²SCAN+rVV10 single point with density of states (12 atoms, 256 k-points, 1,800-point k-mesh for the density of states): 1.9 min on 16 vCPUs (AMD EPYC)."]}}